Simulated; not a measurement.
{"formula": "LiV4OF11", "space_group": "P1", "property": "effective masses", "method": {"name": "r²SCAN+U without spin–orbit coupling or phonons, as the bare bands' conductivity masses, averaged over each edge's carriers at 300 K", "program": "The DFT code and BoltzTraP2 26.3.1"}, "notes": ["A carrier's mass is the harmonic mean over directions.", "The distance to the next band is the least at one k-point, among the states within 0.1 eV of the edge.", "A density-of-states mass is that of one band with both spins which would hold as many carriers.", "The moments are held in their order, which a real crystal may have lost at 300 K. Another order, even of nearly the same energy, can halve or double a heavy mass.", "Values are capped at 50 mₑ. A heavier mass is only rough, and the interpolation's noise can make it far too light.", "The calculated cell is nearly 2 copies of a smaller one. That folds the bands, so the next band can be the same one, brought from another wavevector.", "These masses can depend strongly on the U, and with the same U two codes differed by a quarter in one of our tests. Real carriers in such a crystal may hop as small polarons, which are left out.", "The remaining notes are on the crystal's structure and ground state.", "In our tests on five chlorides and bromides, the gap in r²SCAN with a U was up to 1.5 eV too narrow. We have tested no fluoride, whose gap may be several eV too narrow.", "r²SCAN+U can choose the wrong magnetic order, or give one to a crystal that really has none."], "caution": "Some of these results are doubtful; see the notes after them.", "values": {"electron_mass_mₑ": 8.5, "electron_masses_by_direction_mₑ": {"along [110]": 4.2, "at 5° from the normal to the ab plane": 11, "at 6° from [1−10]": 36}, "electron_density_of_states_mass_mₑ": 6.8, "effective_density_of_conduction_states_at_300_K_per_cm3": 4.5e+20, "distance_to_the_next_conduction_band_of_its_spin_eV": 0.25, "distance_to_the_conduction_bottom_of_the_other_spin_eV": 1.37, "hole_mass_mₑ": 6.3, "hole_masses_by_direction_mₑ": {"at 19° from a": 3.8, "at 20° from b": 4.9, "normal to the ab plane": "over 50"}, "hole_density_of_states_mass_mₑ": 7.5, "effective_density_of_valence_states_at_300_K_per_cm3": 5.2e+20, "distance_to_the_next_valence_band_of_its_spin_eV": 0.04, "distance_to_the_valence_top_of_the_other_spin_eV": "over 3"}, "structure": {"cell": {"a": 5.054, "b": 5.394, "c": 7.434, "alpha": 94.99, "beta": 90.79, "gamma": 90.53}, "sites": [["Li", "1a", 0.0027, 0.0013, -0.004], ["V", "1a", 0.0028, 0.4181, 0.3134], ["V", "1a", 0.001, 0.4383, 0.8095], ["V", "1a", 0.4777, 0.8985, 0.8052], ["V", "1a", 0.5048, 0.9133, 0.3084], ["O", "1a", 0.1888, 0.7219, 0.8609], ["F", "1a", 0.1207, 0.401, 0.5532], ["F", "1a", 0.1858, 0.0911, 0.2331], ["F", "1a", 0.2796, 0.2101, 0.8813], ["F", "1a", 0.3126, 0.5997, 0.2493], ["F", "1a", 0.3841, 0.9215, 0.5509], ["F", "1a", 0.6377, 0.91, 0.0591], ["F", "1a", 0.6796, 0.5912, 0.7371], ["F", "1a", 0.6883, 0.2321, 0.3625], ["F", "1a", 0.8054, 0.1033, 0.7734], ["F", "1a", 0.8165, 0.7372, 0.3719], ["F", "1a", 0.8807, 0.4112, 0.0665]], "relaxed_in": "r²SCAN+U (U = 1 eV on V)", "starting_structure": "a calculated one from the Alexandria database"}, "ground_state": {"method": "r²SCAN+U", "program": "dft", "energy_above_hull_meV_per_atom": 36, "magnetic_order": "ferromagnetic", "kind_of_order_is_decided_in_this_method": false}, "notes_on_the_results": {"notes": ["Holes: 3.75 mₑ at 19° from a, 4.88 at 20° from b and 750 normal to the ab plane, with a harmonic mean of 6.34. Their density-of-states mass, that of one band with both spins which would hold as many carriers as all their valleys do, is 7.50 mₑ. At the edge's own wavevector, the next band of its spin lies 0.19 eV lower. Among the states within 0.1 eV of the edge, that vertical distance falls to about 0.04 eV. The other spin's edge lies about 3.03 eV lower.", "The gap of these bands, 0.48 eV, is well under HSE06's, 1.98, but HSE06 can overstate the gaps of such compounds, so either may be the nearer.", "The real crystal may be a metal, without these band edges.", "The remaining notes are on the crystal's structure and ground state.", "The magnetic order is undecided, since the lowest states are too close to rank with confidence.", "The gap depends on the order: in r²SCAN+U and on the same k-points, another state, with opposed spins and no net moment, has a gap that is 0.07 eV wider."], "on_the_method": {"known_error": "We have no test on magnets or on bands as narrow as its electrons' and holes', whose masses depend strongly on the functional and the U, and whose real carriers often hop as small polarons."}}, "run_times": {"this_property": ["r²SCAN+U single point with band energies, 5 runs (17 atoms, 192 k-points, spin-polarised): from 36 s (bands at 1 k-point) to 2.6 min (bands at 320 k-points) on 16 vCPUs, summing to 6.1 min.", "BoltzTraP2, band interpolation and Boltzmann transport (17 atoms, 5 bands, 396 irreducible k-points): 4 s on 4 vCPUs (AMD EPYC).", "Together these used 97 vCPU-minutes."]}}